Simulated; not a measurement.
{"formula": "ScPdIn2", "space_group": "Cmcm", "property": "plasma frequency and Fermi velocity", "method": {"name": "r²SCAN", "program": "The DFT code and BoltzTraP2 26.3.1", "known_error": "In our tests on 28 metals, its plasma frequencies missed the measured ones by 13% in the median and were mostly too high, most of all in the magnets Fe and FeSn, at 1.7 and 2.6 times the measured."}, "notes": ["BoltzTraP2 interpolated the bands from 560 irreducible k-points. The sums over the Fermi surface are at 300 K, without spin–orbit coupling. The plasma frequency is Drude's, unscreened. All electrons are taken to have one mean free path λ, which isn't calculated. Correlations that make electrons heavier are left out."], "structure": {"cell": {"a": 4.37, "b": 10.275, "c": 7.318}, "sites": [["Sc", "4c", 0, 0.0728, 0.25], ["Pd", "4c", 0, 0.7941, 0.25], ["In", "8f", 0, 0.3636, 0.0454]], "relaxed_in": "r²SCAN", "starting_structure": "a calculated one from the Alexandria database"}, "values": {"plasma_frequency_eV": 3.68, "rms_fermi_velocity_1e5_m_per_s": 5.11, "resistivity_times_mean_free_path_1e-16_ohm_m2": 19.8, "lowest_plasma_frequency_eV": 2.9, "highest_plasma_frequency_eV": 4.3, "resistivity_times_mean_free_path_along_best_axis_1e-16_ohm_m2": 14.6, "resistivity_times_mean_free_path_along_worst_axis_1e-16_ohm_m2": 29.0}, "ground_state": {"method": "r²SCAN", "program": "dft", "energy_above_hull_meV_per_atom": 38, "magnetic_order": "none"}, "notes_on_the_results": {"notes": ["The plasma frequency is 4.30 eV along a, 3.72 along b and 2.90 along c, with a root mean square of 3.68. On their own k-mesh, these sums have 0.41 states per eV and atom at the Fermi level.", "The resistivity times λ is 14.6 × 10⁻¹⁶ Ω m² along a, 20.7 along b and 29.0 along c, with a harmonic mean of 19.8.", "The remaining notes are on the crystal's structure and ground state.", "The crystal lies 38 meV per atom above another structure of this formula, one built by analogy with a form of TbPdIn₂, in space group I4mm."]}, "run_times": {"this_property": ["r²SCAN single point with band energies (8 atoms, 288 k-points, bands at 90 k-points): 19 s on 4 vCPUs (AMD EPYC).", "r²SCAN single point with band energies, 4 runs (8 atoms, 288 k-points): from 11 s (bands at 228 k-points) to 16 s (bands at 320 k-points) on 16 vCPUs (AMD EPYC), summing to 53 s.", "BoltzTraP2, band interpolation and Boltzmann transport, 3 runs (8 atoms): from 3 s (6 bands, 90 irreducible k-points) to 9 s (7 bands, 560 irreducible k-points) on 4 vCPUs (AMD EPYC), summing to 17 s.", "Together these used 17 vCPU-minutes."]}}